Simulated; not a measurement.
{"formula": "CuMnF6", "space_group": "R-3", "property": "electronic permittivity and Born charges", "method": {"name": "HSE06 perturbation theory, with the ions held, on the structure from r²SCAN+U (U = 1.7 eV on Mn), in its magnetic order and averaged over that order's domains", "program": "dft", "known_error": "In our tests of HSE06 on 15 magnetic insulators, beside four in which it gave no value or didn't finish, the electronic permittivity was typically 6% from the measured one, and no crystal's mean error was much over 10%, except in two compounds of Eu, whose values were 20 and 51% too high."}, "notes": ["The indices and the reflectance, at normal incidence, hold well below the gap and above the vibrations, and the polarisability is by Clausius and Mossotti's relation. A single permittivity is a mean over directions, and the single index and the reflectance follow from the mean electronic permittivity. The principal indices are listed lowest first, and the birefringence is their spread.", "Tensors have x along a and y in the plane of a and b, and a Born tensor is that of the atom at its site's listed position, with a row for each direction of the field.", "The structure's stability wasn't tested in HSE06.", "The remaining notes are on the crystal's structure and ground state.", "r²SCAN+U can choose the wrong magnetic order, or give one to a crystal that really has none."], "caution": "Some of these results are doubtful; see the notes after them.", "structure": {"cell": {"a": 4.905, "c": 13.254}, "sites": [["Cu", "3a", 0, 0, 0], ["Mn", "3b", 0, 0, 0.5], ["F", "18f", 0.0174, 0.3787, 0.2462]], "relaxed_in": "r²SCAN+U (U = 1.7 eV on Mn)", "starting_structure": "a calculated one from the Alexandria database"}, "values": {"electronic_permittivity": 2.96, "refractive_index": 1.72, "principal_refractive_indices": [1.709, 1.709, 1.745], "birefringence": 0.036, "reflectance_below_the_gap": 0.07, "electronic_polarisability_Å3_per_formula_unit": 8.69, "electronic_permittivity_tensor": [[2.92, 0, 0], [0, 2.92, 0], [0, 0, 3.05]], "born_charges_e": [{"site": "Cu", "mean": 2.62, "tensor": [[2.52, -0.41, 0], [0.41, 2.52, 0], [0, 0, 2.82]]}, {"site": "Mn", "mean": 4.02, "tensor": [[3.99, 0.49, 0], [-0.49, 3.99, 0], [0, 0, 4.1]]}, {"site": "F", "mean": -1.11, "tensor": [[-1.14, -0.54, 0.66], [-0.51, -1.02, 0.55], [0.63, 0.58, -1.15]]}]}, "ground_state": {"method": "r²SCAN+U", "program": "dft", "energy_above_hull_meV_per_atom": 0, "magnetic_order": "antiferromagnetic", "kind_of_order_is_decided_in_this_method": false}, "notes_on_the_results": {"notes": ["Where the gap without exact exchange is narrow or closed, as it is here, HSE06's electronic permittivity can be far off.", "The remaining notes are on the crystal's structure and ground state.", "The magnetic order is undecided, since the lowest states are too close to rank with confidence.", "In its magnetic order, a distortion strains the crystal by up to 2.5% and shifts atoms by up to 0.06 Å, which is averaged out in the structure that is given.", "The crystal has moments on Cu, which has no U, and in our tests on such compounds the gap in r²SCAN+U was typically a third of HSE06's."]}, "run_times": {"this_property": ["HSE06 single point (32 atoms, 24 k-points, spin-polarised): 9.9 min on 16 vCPUs (AMD EPYC).", "HSE06 DFPT permittivity and Born charges with their ground state (32 atoms, 24 k-points, further k-points of its own for the field's response, spin-polarised): 10 min on 32 vCPUs (AMD EPYC).", "Together these used 8.0 vCPU-hours."]}}